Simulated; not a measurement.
{"formula": "Sm2HfS5", "space_group": "Pnma", "property": "band gap", "method": {"name": "HSE06, without phonons or spin–orbit coupling, but for the values that name the coupling", "program": "our DFT code", "known_error": "In our tests on six semiconductors with 4f electrons in the core, HSE06's gap was narrower than the measured one, mostly an edge of absorption, by 0.35 eV on average and by up to 0.6."}, "notes": ["Real 4f levels can lie within the gap, and absorb light below it.", "The remaining notes are on the crystal's structure and ground state.", "Sm is calculated as trivalent, with its 4f electrons held in the core, so their moment and levels are left out. Its PAW file is pslibrary's, regenerated with an added f projector that was set by agreement with VASP.", "Sm's empty 4f level may really lie below the conduction band, and narrow the gap.", "The ground state's values with spin–orbit coupling are our DFT code's without it, plus the changes that VASP finds in r²SCAN, since our DFT code can't add it with our PAW files that hold 4f electrons in the core."], "structure": {"cell": {"a": 11.586, "b": 7.88, "c": 7.331}, "sites": [["Sm", "8d", 0.177, 0.0017, 0.0301], ["Hf", "4c", 0.4935, 0.25, 0.0735], ["S", "4c", 0.206, 0.25, 0.318], ["S", "4c", 0.3175, 0.25, 0.8396], ["S", "4c", 0.4956, 0.25, 0.444], ["S", "8d", 0.0881, 0.0352, 0.6631]], "relaxed_in": "r²SCAN", "starting_structure": "a calculated one from the Materials Project"}, "values": {"band_gap_eV": 1.86, "gap_type": "direct", "valence_top_at": "Γ", "conduction_bottom_at": "Γ", "least_direct_gap_eV": 1.86, "band_gap_with_spin_orbit_eV": 1.82, "least_direct_gap_with_spin_orbit_eV": 1.82}, "ground_state": {"method": "r²SCAN", "program": "our DFT code", "energy_above_hull_meV_per_atom": 0, "band_gap_eV": 1.39, "band_gap_with_spin_orbit_eV": 1.36, "magnetic_order_without_4f_moments": "none"}, "notes_on_the_results": {"notes": ["The gap with spin–orbit coupling is HSE06's, less the 0.04 eV that the coupling takes from the gap in VASP's r²SCAN on this structure. That is only an estimate. The least direct gap with it is estimated in the same way. The coupling can't be added in our DFT code, since our PAW files with 4f electrons in the core are only scalar-relativistic."]}, "run_times": {"this_property": ["Our DFT code, HSE06 single point with band energies (32 atoms, 24 k-points, bands at 1 k-point): 6.5 min on 32 vCPUs (AMD EPYC)."]}}